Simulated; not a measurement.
{"formula": "V3Mo3Sb2", "space_group": "R32", "property": "relaxed structure and formation energy", "method": {"name": "r²SCAN", "program": "dft", "known_error": "On compounds other than oxides and halides in our tests, it missed measured formation enthalpies by 0.06 eV per atom and volumes by 1.6% on average. Its competing phases and elements may have used any of our builds. Put on one zero, their energies agreed within 0.13 meV per atom in nine of ten, but about one magnetic run in fifty ended in another state."}, "notes": ["A learned potential took the relaxation's first steps, and DFT finished it. No distortion of lower symmetry was looked for, except any that an order of spins or orbitals brings, so the crystal may be unstable against one.", "The values with spin–orbit coupling rest on a further run, with no atom moved. All the others leave it out.", "The hull is built from a list of measured and predicted phases of these elements, in the same method. Most of those were relaxed by a learned potential and then loosely by DFT, which in a few left the potential's cell as it was.", "In our tests the cohesive energies of 22 transition metals missed by 0.4 eV per atom on average, and a compound carries its elements' errors in proportion.", "The states at the Fermi level are averaged over about 0.1 eV.", "The formation energy is relative to bcc V, bcc Mo and rhombohedral Sb.", "Our list of phases has no other structure of this formula, so none was compared."], "structure": {"cell": {"a": 7.067, "c": 8.635}, "sites": [["V", "9d", 0.2537, 0, 0], ["Mo", "9e", 0.7528, 0, 0.5], ["Sb", "6c", 0, 0, 0.2422]], "relaxed_in": "r²SCAN", "before_relaxation": {"source": "a guess, made by putting other elements into another crystal's structure, and relaxing or resizing it with learned potentials", "space_group": "R32", "cell": {"a": 7.068, "c": 8.646}, "sites": [["V", "9d", 0.2535, 0, 0], ["Mo", "9e", 0.7525, 0, 0.5], ["Sb", "6c", 0, 0, 0.243]]}}, "values": {"formation_energy_eV_per_atom": -0.156, "energy_above_hull_meV_per_atom": 35, "cohesive_energy_eV_per_atom": 4.66, "band_gap_eV": 0.0, "states_at_fermi_level_per_eV_per_atom": 0.64, "unenhanced_sommerfeld_coefficient_mJ_per_K2_per_mol_of_atoms": 1.51, "density_g_per_cm3": 9.13, "volume_Å3_per_atom": 15.56, "magnetic_order": "none", "formation_energy_with_spin_orbit_eV_per_atom": -0.153, "band_gap_with_spin_orbit_eV": 0.0, "states_at_fermi_level_with_spin_orbit_per_eV_per_atom": 0.64, "dimensions_of_bonding": 3, "is_polar": false, "nearest_neighbours_Å": {"V–Mo": 2.5, "V–Sb": 2.75}, "neighbours": {"V": "6 Mo (2 at 2.50, 2 at 3.03 and 2 at 3.08 Å), 4 Sb (2 at 2.75 and 2 at 2.79 Å) and 4 V (2 at 3.04 and 2 at 3.11 Å)", "Mo": "6 V (2 at 2.50, 2 at 3.03 and 2 at 3.08 Å), 4 Sb (2 at 2.79 and 2 at 2.83 Å) and 4 Mo (2 at 3.03 and 2 at 3.07 Å)", "Sb": "6 V (3 at 2.75 and 3 at 2.79 Å) and 6 Mo (3 at 2.79 and 3 at 2.83 Å) [icosahedron]"}, "lowest_mixture_of_other_formulas": [{"formula": "VSb", "space_group": "Cmcm", "share_of_atoms": 0.5, "formation_energy_eV_per_atom": -0.275, "structure_is_from": "the Materials Project"}, {"formula": "V2Mo7", "space_group": "P-3m1", "share_of_atoms": 0.375, "formation_energy_eV_per_atom": -0.098, "structure_is_by_analogy": true}, {"formula": "VMo2", "space_group": "I4/mmm", "share_of_atoms": 0.125, "formation_energy_eV_per_atom": -0.131, "structure_is_from": "Alexandria"}], "energy_above_that_mixture_meV_per_atom": 35}, "notes_on_the_results": {"notes": ["The relaxed crystal is itself among the listed phases, one built by analogy with a form of V₃Mo₃Si₂.", "No lower state came from starting with parallel or opposed spins."]}, "run_times": {"relaxation_and_ground_state": ["The learned potential PET-OMat, first guess at the structure, which DFT may not use (8 atoms): 7 s on 4 vCPUs (AMD EPYC).", "r²SCAN single point, 8 runs: from 11 s (8 atoms, 256 k-points, light settings) to 84 s (8 atoms, 256 k-points, spin-polarised, light settings) on 4 vCPUs (Intel Xeon), summing to 4.5 min.", "r²SCAN single point, 3 runs (16 atoms, 128 k-points, spin-polarised, light settings): 39 to 92 s each on 16 vCPUs (Intel Xeon), summing to 2.8 min.", "r²SCAN relaxation (8 atoms, 500 k-points, 4 steps): 14 s on 16 vCPUs (Intel Xeon).", "r²SCAN single point with band energies (8 atoms, 500 k-points, bands at 213 k-points): 13 s on 16 vCPUs (Intel Xeon).", "r²SCAN single point with density of states (8 atoms, 128 k-points, 1,024-point k-mesh for the density of states): 13 s on 4 vCPUs (Intel Xeon).", "r²SCAN+SOC single point with density of states (8 atoms, 128 k-points, 1,024-point k-mesh for the density of states): 31 s on 16 vCPUs (Intel Xeon).", "Together these used 80 vCPU-minutes."]}}